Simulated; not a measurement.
{"formula": "Y3Pd4In7", "space_group": "C2/m", "property": "optical response and colour of a metal", "method": {"name": "r²SCAN", "program": "dft", "known_error": "In our tests on 21 metals, its reflectance near 633 nm missed the measured one by 4 percentage points in the median, but by 19 to 28 in copper, TiN and AuAl₂, and in an earlier test by 38 in VN."}, "notes": ["The spectrum is that of independent particles, without local fields or spin–orbit coupling. The free electrons' damping isn't calculated, but taken as 0.1 eV. The transitions between bands are smeared by 0.1 eV, and their lifetimes, which would smooth peaks and dips, are left out.", "A reflectance is a flat surface's at normal incidence, and the colour is that of its mirror reflection in daylight. They and ε are means over polarisations. The film is free-standing and has that mean ε, and the sunlight is AM1.5G. The sphere is far smaller than the wavelength, and a value for a range is a mean over photon energy.", "The lowest plasmon is taken as the first energy at which ε₁ rises through zero with an ε₂ under 2, or under 5 if that zero is sharp. The strongest peak of energy loss can lie far higher. Over 8 eV ε₁ often grazes zero, so the plasmon can be many eV wide, and another zero could have counted. Its energy hasn't been tested against measurement."], "values": {"unscreened_plasma_energy_of_free_electrons_eV": 3.59, "least_unscreened_plasma_energy_over_polarisations_eV": 2.65, "polarisation_of_plasmon_and_onset": "in the direction in which the crystal conducts best", "lowest_plasmon_eV": 12.13, "interband_onset_eV": null, "reflectance_percent": {"450 nm": 48, "550 nm": 61, "633 nm": 66, "650 nm": 66}, "permittivity_at_633_nm": {"ε1": -11, "ε2": 18}, "interband_ε2": {"0.5 eV": 81, "0.75 eV": 66, "1 eV": 45, "1.25 eV": 34, "1.5 eV": 28, "2 eV": 17, "3 eV": 9.8, "5 eV": 6.5}, "plasmonic_quality_−ε1/ε2_at_633_nm": 0.6, "colour_CIELAB": {"L*": 82, "a*": 0, "b*": 12, "C*": 12}, "sunlight_absorbed_by_an_opaque_piece_percent": 36, "daylight_through_a_10_nm_film_percent": 30, "width_of_hyperbolic_range_eV": 0.0, "absorption_of_a_small_sphere_in_water_um2_per_um3": {"400 to 700 nm": 22, "700 to 1350 nm": 4.3}, "mean_interband_ε2_from_800_to_2500_nm": 49}, "structure": {"cell": {"a": 16.651, "b": 4.426, "c": 10.118, "beta": 124.96}, "sites": [["Y", "2a", 0, 0, 0], ["Y", "4i", 0.3067, 0, 0.2998], ["Pd", "4i", 0.119, 0, 0.8366], ["Pd", "4i", 0.3383, 0, 0.7294], ["In", "2c", 0, 0, 0.5], ["In", "4i", 0.1606, 0, 0.4263], ["In", "4i", 0.3178, 0, 0.9712], ["In", "4i", 0.4945, 0, 0.7123]], "relaxed_in": "r²SCAN", "starting_structure": "a calculated one from the Alexandria database"}, "ground_state": {"method": "r²SCAN", "program": "dft", "energy_above_hull_meV_per_atom": 48, "magnetic_order": "none"}, "notes_on_the_results": {"notes": ["The free electrons' plasma energy is 3.59 eV (4.8 along b, 2.9 at 53° from c and 2.7 at 18° from a). The plasmon is given for light polarised in the direction in which the crystal conducts best. With the transitions between bands, the lowest plasmon lies at 12.13 eV, where that polarisation's ε₁ rises through zero and ε₂, with the free electrons' part, is 0.72.", "For light polarised in the direction in which the crystal conducts best, the ε₂ of the transitions between bands is already over 1 at 0.3 eV, the lowest energy that is looked at, so no onset is given. A clear window, in which it stays under 1 just above the plasmon, is looked for only where the plasmon lies under 5 eV.", "At 633 nm, depending on the polarisation, the reflectance runs from 63 to 70%, a contrast of 7 points.", "The absorption of a small sphere of it in water has no strong, clear peak between 0.5 and 5 eV, but rises to 81 μm² per μm³ by 5 eV. The sphere's plasmon needs ε₁ near −3.5 and a small ε₂.", "From 0.3 eV, the lowest energy that is looked at, to 0.79 eV, ε₁ is negative for one polarisation and positive for another, and that is the widest of several such stretches. But to count as hyperbolic it has to be larger in size than ε₂ in both, and no such range is 0.05 eV wide. Within that stretch it comes nearest at 0.56 eV, where ε is −66 + 74i along b and 20 + 96i at 18° from a."]}, "run_times": {"this_property": ["r²SCAN single point with independent-particle optics (14 atoms, 225 k-points, 223 bands, k·p interpolation between the k-points): 99 s on 16 vCPUs (AMD EPYC)."]}}